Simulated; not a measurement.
{"formula": "AgGaTe2", "space_group": "P-4m2", "property": "Seebeck coefficient against doping and temperature", "of": {"carriers": "holes"}, "method": {"name": "Boltzmann equation at a constant relaxation time, on r²SCAN's bands with spin–orbit coupling and without rVV10", "program": "The DFT code and BoltzTraP2 26.3.1", "known_error": "In our tests on six undoped semimetals at 300 K, it had the wrong sign in four, and missed the measured coefficients by 9 to 177 μV/K. In later tests with the DFT code on ScAs and WSi₂, whose bands overlap by over 1 eV, it had the right signs, and missed their small coefficients by up to 7 μV/K. In our tests on 18 doped crystals with gaps under 1 eV in r²SCAN, it missed 76 measured coefficients by 24 μV/K in the median, and nine in ten by under 100."}, "notes": ["BoltzTraP2 interpolated the bands from 235 k-points that symmetry leaves distinct, and misses further points near the edges by about 3 meV.", "The undoped values hang on the gap, and the coefficient above all on the assumption that electrons and holes have the same relaxation time.", "Each mass is that of one parabolic band with as many holes and the same conductivity or Seebeck coefficient. Those are of the holes alone, and count the undoped crystal's own among them.", "The values without an axis are for grains of all orientations side by side.", "While one sign of carrier conducts, the coefficient depends on how the relaxation time changes with energy, and not on its length. The second set of values has scattering in proportion to the density of states, which in doped crystals missed measurements by more, nearly always falling short, and sometimes had the wrong sign.", "Doping only moves the Fermi level in the static crystal's bands, which is crude at 10²¹ per cm³. Phonon drag and polarons are left out, and whether the crystal can be so doped or so heated isn't calculated.", "The remaining notes are on the crystal's structure and ground state.", "r²SCAN+rVV10 puts Cu's and Ag's filled d levels too high, so such a compound's gap is typically 0.6 to 1.1 eV too narrow, and can close."], "caution": "Some of these results are doubtful; see the notes after them.", "structure": {"cell": {"a": 4.306, "c": 6.51}, "sites": [["Ag", "1a", 0, 0, 0], ["Ga", "1c", 0.5, 0.5, 0.5], ["Te", "2g", 0, 0.5, 0.262]], "relaxed_in": "r²SCAN+rVV10", "starting_structure": "a calculated one from the Materials Project"}, "values": {"net_doping_per_cm3": [1e+18, 1e+19, 1e+20, 1e+21], "seebeck_coefficient_microvolt_per_K": {"300 K": [-5, 162, 104, 40], "600 K": [-89, 27, 172, 83], "900 K": [-84, -47, 174, 118]}, "seebeck_coefficient_with_scattering_by_density_of_states_microvolt_per_K": {"300 K": [-88, -66, 37, -5], "600 K": [-55, -72, -19, 6], "900 K": [-59, -63, -58, 18]}, "seebeck_coefficient_by_axis_microvolt_per_K": {"a": {"300 K": [-23, 159, 106, 43], "600 K": [-94, 18, 174, 90], "900 K": [-87, -51, 177, 126]}, "c": {"300 K": [51, 170, 102, 31], "600 K": [-76, 48, 167, 64], "900 K": [-76, -39, 166, 93]}}, "conductivity_over_relaxation_time_1e18_per_ohm_m_s": {"300 K": [0.33, 0.75, 4.9, 41], "600 K": [1.5, 1.4, 4.9, 40], "900 K": [3.8, 3.6, 5.3, 38]}, "conductivity_over_relaxation_time_by_axis_1e18_per_ohm_m_s": {"a": {"300 K": [0.37, 0.77, 5.1, 45], "600 K": [1.7, 1.5, 5.1, 44], "900 K": [4.2, 3.9, 5.7, 43]}, "c": {"300 K": [0.24, 0.7, 4.5, 33], "600 K": [1.2, 1.2, 4.4, 31], "900 K": [3.1, 2.9, 4.5, 28]}}, "undoped_seebeck_coefficient_microvolt_per_K": {"300 K": -87, "600 K": -100, "900 K": -88}, "undoped_seebeck_coefficient_with_scattering_by_density_of_states_microvolt_per_K": {"300 K": -75, "600 K": -53, "900 K": -59}, "undoped_seebeck_coefficient_by_axis_microvolt_per_K": {"a": {"300 K": -95, "600 K": -104, "900 K": -91}, "c": {"300 K": -56, "600 K": -88, "900 K": -80}}, "undoped_conductivity_over_relaxation_time_1e18_per_ohm_m_s": {"300 K": 0.37, "600 K": 1.6, "900 K": 3.8}, "undoped_conductivity_over_relaxation_time_by_axis_1e18_per_ohm_m_s": {"a": {"300 K": 0.43, "600 K": 1.7, "900 K": 4.2}, "c": {"300 K": 0.24, "600 K": 1.2, "900 K": 3.1}}, "undoped_carriers_of_each_sign_per_cm3": {"300 K": 8.5e+17, "600 K": 6.9e+18, "900 K": 2.1e+19}, "fermi_level_below_the_valence_band_top_eV": {"300 K": [-0.01, 0.05, 0.15, 0.42], "600 K": [-0.04, -0.01, 0.12, 0.39], "900 K": [-0.06, -0.04, 0.08, 0.36]}, "conductivity_mass_in_electron_masses": {"300 K": [0.28, 0.39, 0.57, 0.69], "600 K": [0.5, 0.52, 0.59, 0.71], "900 K": [0.59, 0.59, 0.62, 0.74]}, "seebeck_mass_in_electron_masses": {"300 K": [0.26, 0.38, 0.82, 1.3], "600 K": [0.64, 0.67, 0.87, 1.5], "900 K": [0.91, 0.92, 1.0, 1.5]}, "highest_power_factor_over_relaxation_time_1e10_W_per_m_K2_s": {"300 K": 6.5, "600 K": 27, "900 K": 53}, "doping_at_that_power_factor_per_cm3": {"300 K": 1e+21, "600 K": 1e+21, "900 K": 1e+21}, "seebeck_coefficient_at_that_power_factor_microvolt_per_K": {"300 K": 40, "600 K": 83, "900 K": 118}, "with_a_coefficient_of_at_least_100_microvolt_per_K": {"highest_power_factor_over_relaxation_time_1e10_W_per_m_K2_s": {"300 K": 5.4, "600 K": 22}, "doping_at_that_power_factor_per_cm3": {"300 K": 1e+20, "600 K": 5e+20}, "seebeck_coefficient_at_that_power_factor_microvolt_per_K": {"300 K": 101, "600 K": 100}}, "gap_of_these_bands_eV": 0.01}, "ground_state": {"method": "r²SCAN+rVV10", "program": "dft", "energy_above_hull_meV_per_atom": 32, "magnetic_order": "none"}, "notes_on_the_results": {"notes": ["The undoped crystal's own electrons and holes change the coefficient by 10 μV/K or more up to 10¹⁹ per cm³ at 300 K, up to 10¹⁹ at 600 K and up to 10²⁰ at 900 K, and the second set's often at heavier doping and lower temperature too. Those values, of which some even have their sign reversed, hang on the gap, and on giving electrons and holes the same relaxation time. r²SCAN usually makes a gap too narrow. HSE06 gives these bands a gap of 0.31 eV.", "The bands have next to no gap or overlap, against a gap of 0.12 eV without spin–orbit coupling. A narrow gap or an overlap can change much with the method, and these results with it.", "Within 0.3 eV of their top, the valence bands have maxima at a point near k = (0, 0, 0.03) (2 valleys) and at Γ (one valley, 0.20 eV lower). Here k is in the reciprocal axes of the conventional cell. Valleys with a barrier of under 15 meV between them count as one.", "The highest power factor is sought among the dopings of 10¹⁷ to 10²¹ per cm³ that give the coefficient the carriers' own sign, and leave the Fermi level within 0.5 eV of the gap. At 300, 600 and 900 K it is still rising at one of those limits. At 300 and 600 K its coefficient is under 100 μV/K in size, so the carriers' own conduction of heat would leave a poor thermoelectric.", "The remaining notes are on the crystal's structure and ground state.", "The crystal lies 32 meV per atom above another structure of this formula, a measured one (COD 1509354) in space group I-42d."]}, "run_times": {"this_property": ["r²SCAN single point, 2 runs (4 atoms): 5 s (72 k-points) and 10 s (288 k-points) on 4 vCPUs (AMD EPYC).", "r²SCAN single point with band energies, 3 runs (4 atoms, 245 k-points): from 5 s (bands at 3 k-points) to 17 s (bands at 123 k-points) on 4 vCPUs (AMD EPYC), summing to 30 s.", "r²SCAN+SOC single point with band energies, 2 runs (4 atoms, 150 k-points): 20 s (bands at 57 k-points) and 24 s (bands at 42 k-points) on 4 vCPUs (AMD EPYC).", "r²SCAN+SOC single point with band energies, 2 runs (4 atoms, 150 k-points): 13 s (bands at 77 k-points) and 15 s (bands at 95 k-points) on 16 vCPUs (AMD EPYC).", "BoltzTraP2, band interpolation and Boltzmann transport (4 atoms, 8 bands, 235 irreducible k-points): 10 s on 4 vCPUs (Intel Xeon).", "BoltzTraP2, band interpolation and search for valleys (4 atoms, 8 bands, 235 irreducible k-points): 11 s on 4 vCPUs (Intel Xeon).", "Together these used 15 vCPU-minutes."]}}